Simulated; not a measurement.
{"material": "Pt₇Cu on Ga₂AsP(110)", "family": "metallic compounds on III–V and II–VI semiconductors", "design": {"semiconductor": "Ga2AsP", "face": "(110)", "contact": "Pt7Cu"}, "name": "Pt₇Cu on Ga₂AsP(110)", "semiconductor": "Ga2AsP", "semiconductor_face": "(110)", "contact": "Pt7Cu", "contact_structure": "relaxed from COD 9017665", "contact_space_group": "Fm-3m", "spin": "none, so any magnetic order is left out", "terminating_element": null, "segregated_element": null, "method": "Periodic cells of alternating semiconductor and contact, each with two interfaces and its own orientation of the contact, which takes the strain. The learned potential PET-MAD chose each cell's endings and arrangement. Our DFT code then relaxed all but the semiconductor's middle in r²SCAN (PAW, 480 eV). A barrier joins r²SCAN's Fermi level to the bulk's HSE06 band edges through the electrostatic potential in that middle, with spin–orbit coupling in the valence edge. It and the interface energy are means of the cell's two interfaces. The interface energy is against the bulk semiconductor and the strained contact, whose strain energy is the learned potential's, at the chemical potentials given, which are in the middle of any range that is left free, and against the pure element for any added atoms. That with no reservoir has each cell at the potentials that favour it least, of those that the two crystals allow with the difference between the two mixed elements held as given. A relaxation has settled once its forces are under 0.12 eV/Å and the next step promises under 0.03 eV, or once they are under 0.35 eV/Å and two steps have gained under 0.03 eV.", "check_against_measurements": {"summary": "This method failed its comparison with measurements on such contacts. Against 47 published barriers of cleanly laid contacts on III–V crystals, nearly all pure metals and two on an antimony-covered face, it was 0.30 eV off (root mean square), and 0.19 eV too low on average. The difference between two contacts on one crystal was 0.22 eV off, which is worse than the 0.17 eV of predicting none, though the difference between two semiconductors under one metal did beat that. These compounds, the ordered alloys and interface energies are unchecked. So these values are this method's, and aren't known to be a real contact's.", "properties": {}}, "notes": ["arsenic's chemical potential is against its layers as r²SCAN relaxed them, which lie much further apart than in grey arsenic", "every interface is clean and at 0 K; the search lets the outer 3 to 4 Å of each crystal mix, which for a reactive metal can take up most or all of the contact, as that may be only 11 Å thick", "the search is short and can miss the lowest arrangement, and the barriers have no image lowering or band bending", "the k-mesh is shifted to leave out the zone's centre, so states at a band's very edge aren't sampled; a negative barrier means that the Fermi level lies in the band, and its size is rough", "VASP supplied the band edges' small steps from the k-mesh to the true extrema, and the spin–orbit shift", "the two mixed elements' chemical potentials differ as the energies of formation of GaAs and GaP do, or as nearly as the contact allows", "Ga₂AsP is an ordered crystal, which stands for the alloy with equal parts"], "caution": "Some of these results are doubtful; see the notes after them.", "electron_barrier_eV": 0.95, "hole_barrier_eV": 0.86, "hse06_band_gap_eV": 1.81, "interface_energy_J_per_m2": -0.15, "interface_energy_with_no_reservoir_J_per_m2": -0.03, "values_are": "means over the cells", "cells_without_a_result": 0, "barrier_standard_error_eV": 0.08, "barrier_standard_error_is": "from these cells' scatter", "chemical_potentials_against_the_elements_eV": {"Ga": -0.44, "As": -0.44, "P": -0.59, "Pt": -0.05, "Cu": -0.36}, "cells": [{"contact_face": "(100)", "contact_strains_percent": [0.7, -5.0], "area_angstrom2": 87.4, "formula": "As28Cu9Ga56P27Pt78", "electron_barrier_eV": 1.03, "hole_barrier_eV": 0.78, "interface_energy_J_per_m2": -0.27, "rough_electron_barriers_at_the_semiconductors_upper_and_lower_faces_from_the_field_in_its_middle_eV": [1.12, 0.94], "k_mesh": [4, 2, 1], "largest_force_eV_per_angstrom": 0.048, "relaxation_settled": true, "thickest_mixed_layer_angstrom": 3.9, "contact_atoms": 87, "contact_atoms_over_3.6_angstrom_from_the_semiconductors": 41, "structure_from_the_learned_potential": {"lattice_angstrom": [[-7.861, 0.0, 0.0], [-3.93, -11.122, 0.0], [-2.332, -3.18, 41.364]], "species": ["Cu", "Cu", "Pt", "Pt", "Pt", "Pt", "Pt", "Cu", "Pt", "Pt", "Pt", "Pt", "Pt", "Ga", "Ga", "Pt", "Pt", "Pt", "Pt", "Pt", "Pt", "Pt", "Pt", "Pt", "As", "Ga", "As", "As", "Ga", "Pt", "Pt", "Pt", "Pt", "As", "Ga", "P", "P", "P", "P", "Ga", "Ga", "Ga", "Ga", "Ga", "Ga", "Ga", "As", "As", "As", "As", "Ga", "P", "Ga", "P", "Ga", "P", "Ga", "P", "As", "Ga", "As", "Ga", "As", "Ga", "As", "Ga", "Ga", "P", "Ga", "P", "Ga", "P", "Ga", "P", "As", "Ga", "As", "Ga", "As", "Ga", "As", "Ga", "Ga", "P", "Ga", "P", "Ga", "P", "Ga", "P", "As", "Ga", "As", "Ga", "As", "Ga", "As", "Ga", "Ga", "P", "Ga", "P", "Ga", "P", "Ga", "P", "As", "As", "As", "As", "Ga", "Ga", "Ga", "Ga", "Ga", "Ga", "Ga", "Ga", "P", "P", "P", "P", "As", "Pt", "As", "As", "As", "Ga", "Pt", "Ga", "Ga", "Ga", "Pt", "Pt", "Pt", "Pt", "Pt", "Pt", "Pt", "Pt", "Pt", "Pt", "P", "Pt", "Ga", "P", "P", "Ga", "Ga", "Ga", "Pt", "Pt", "Pt", "Pt", "Pt", "Pt", "Pt", "Cu", "Pt", "Pt", "Cu", "Cu", "Pt", "Pt", "Pt", "Pt", "Pt", "Pt", "Pt", "Pt", "Pt", "Pt", "Pt", "Pt", "Cu", "Cu", "Cu", "Pt", "Pt", "Pt", "Pt", "Pt", "Pt", "Pt", "Pt", "Pt", "Pt", "Pt", "Pt", "Pt", "Pt", "Pt", "Pt", "Pt", "Pt", "Pt", "Pt", "Pt"], "cartesian_positions_angstrom": [[-6.185, -6.916, -16.08], [-2.225, -3.205, -16.012], [-10.071, -6.955, -16.107], [-6.135, -10.644, -16.015], [-4.124, -8.801, -16.016], [-4.172, -5.146, -16.003], [-8.068, -1.422, -15.912], [-10.074, -10.747, -15.922], [-8.164, -8.837, -15.963], [-4.216, -1.347, -15.921], [-6.138, -3.279, -15.923], [-8.165, -5.069, -15.906], [-6.085, -8.578, -14.129], [-10.109, -9.029, -14.14], [-2.215, -4.913, -14.159], [-2.21, -1.403, -14.03], [-4.154, -3.339, -13.977], [-4.156, -10.62, -13.952], [-6.054, -5.347, -13.909], [-8.481, -7.016, -13.9], [-3.824, -6.948, -13.855], [-8.056, -10.5, -13.735], [-8.022, -3.365, -13.675], [-6.054, -1.345, -13.495], [-8.228, -1.269, -12.232], [-5.93, -3.534, -12.205], [-6.969, -6.544, -12.041], [-4.087, -1.092, -11.99], [-7.046, -9.138, -11.916], [-2.432, -2.858, -11.827], [-4.546, -9.056, -11.726], [-9.177, -5.386, -11.812], [-9.457, -8.47, -11.737], [-3.464, -6.885, -11.508], [-7.799, 0.02, -10.012], [-2.136, -4.042, -9.895], [-9.771, -9.754, -9.855], [-5.835, -9.74, -9.823], [-5.935, -4.063, -9.85], [-3.921, 0.017, -9.742], [-7.876, -5.361, -9.68], [-4.027, -5.404, -9.604], [-9.854, -8.435, -7.884], [-5.92, -8.386, -7.864], [-1.876, -2.828, -7.843], [-5.877, -2.766, -7.852], [-7.827, -1.352, -7.938], [-7.898, -6.965, -7.879], [-3.864, -1.431, -7.828], [-3.952, -6.982, -7.796], [-7.852, -5.529, -5.894], [-9.828, -9.738, -5.897], [-3.931, -5.504, -5.869], [-5.906, -9.731, -5.901], [-7.86, -11.074, -5.882], [-5.898, -4.165, -5.918], [-3.935, -11.076, -5.913], [-1.947, -4.183, -5.897], [-7.861, -6.951, -3.931], [-9.826, -8.391, -3.931], [-3.93, -6.951, -3.931], [-5.896, -8.391, -3.931], [-3.93, -1.39, -3.931], [-5.896, -2.83, -3.931], [-7.861, -1.39, -3.931], [-1.965, -2.83, -3.931], [-7.861, -5.512, -1.965], [-9.826, -9.732, -1.965], [-3.93, -5.512, -1.965], [-5.896, -9.732, -1.965], [-7.861, -11.073, -1.965], [-5.896, -4.171, -1.965], [-3.93, -11.073, -1.965], [-1.965, -4.171, -1.965], [-7.861, -6.951, 0.0], [-9.826, -8.391, 0.0], [-3.93, -6.951, 0.0], [-5.896, -8.391, 0.0], [-3.93, -1.39, 0.0], [-5.896, -2.83, 0.0], [-7.861, -1.39, 0.0], [-1.965, -2.83, 0.0], [-7.861, -5.512, 1.965], [-9.826, -9.732, 1.965], [-3.93, -5.512, 1.965], [-5.896, -9.732, 1.965], [-7.861, -11.073, 1.965], [-5.896, -4.171, 1.965], [-3.93, -11.073, 1.965], [-1.965, -4.171, 1.965], [-7.861, -6.951, 3.931], [-9.826, -8.391, 3.931], [-3.93, -6.951, 3.931], [-5.896, -8.391, 3.931], [-3.93, -1.39, 3.931], [-5.896, -2.83, 3.931], [-7.861, -1.39, 3.931], [-1.965, -2.83, 3.931], [-7.868, -5.53, 5.912], [-9.82, -9.726, 5.926], [-3.936, -5.496, 5.859], [-5.904, -9.724, 5.907], [-7.862, -11.075, 5.886], [-5.91, -4.167, 5.912], [-3.93, -11.061, 5.885], [-1.962, -4.18, 5.901], [-3.934, -6.977, 7.769], [-3.906, -1.44, 7.821], [-7.88, -1.394, 7.841], [-7.877, -6.934, 7.912], [-5.924, -8.38, 7.884], [-5.91, -2.807, 7.886], [-1.938, -2.845, 7.876], [-9.825, -8.367, 7.917], [-3.85, -5.41, 9.571], [-3.932, 0.075, 9.675], [-0.057, 0.131, 9.713], [-7.928, -5.524, 9.902], [-5.893, -4.234, 9.808], [-9.845, -9.774, 9.857], [-5.947, -9.621, 9.917], [-1.95, -4.069, 9.922], [-4.036, -6.795, 11.526], [-6.038, -8.21, 11.788], [-7.77, -1.147, 11.907], [-4.291, -0.975, 11.934], [-8.096, -6.847, 12.026], [-5.588, -3.877, 12.113], [-10.047, -10.194, 12.194], [-2.04, -3.468, 12.373], [-7.583, -9.807, 12.892], [-4.646, -9.933, 13.001], [-10.206, -7.584, 13.023], [-2.067, -1.034, 13.201], [-3.723, -5.118, 13.29], [-7.459, -3.054, 13.443], [-6.629, -5.825, 13.753], [-4.529, -2.473, 13.954], [-6.655, -0.352, 14.478], [-4.782, -7.83, 14.494], [-8.964, -9.161, 14.901], [-1.966, -3.466, 15.006], [-7.175, -7.678, 15.245], [-6.389, -10.124, 15.234], [-2.61, -6.432, 15.291], [-7.79, -4.496, 15.338], [-11.253, -9.402, 15.472], [-4.755, -4.545, 15.505], [-0.874, -1.2, 15.548], [-4.403, -0.635, 15.598], [-8.445, -6.348, 16.816], [-4.54, -2.677, 17.106], [-6.614, -0.98, 17.162], [-10.378, -8.193, 17.249], [-6.543, -4.507, 17.251], [-4.515, -10.137, 17.323], [-2.727, -4.729, 17.257], [-4.608, -6.503, 17.276], [-6.492, -8.243, 17.331], [-2.577, -0.874, 17.349], [-8.595, -2.831, 17.395], [-8.488, -10.089, 17.439], [-4.584, -0.891, 19.316], [-4.553, -8.274, 19.377], [-8.519, -4.637, 19.312], [-6.561, -2.71, 19.305], [-6.538, -10.12, 19.363], [-2.629, -6.426, 19.333], [-0.638, -0.866, 19.384], [-8.496, -8.206, 19.316], [-4.599, -4.555, 19.286], [-10.443, -10.138, 19.314], [-6.524, -6.407, 19.293], [-2.616, -2.754, 19.307], [-4.552, -10.127, 21.339], [-8.487, -6.404, 21.334], [-4.566, -2.745, 21.297], [-6.529, -0.888, 21.336], [-6.537, -8.257, 21.332], [-2.598, -4.584, 21.347], [-2.608, -0.889, 21.338], [-10.437, -8.247, 21.34], [-6.533, -4.577, 21.325], [-8.5, -2.754, 21.36], [-8.509, -10.132, 21.34], [-4.567, -6.404, 21.361], [-0.619, -0.9, 23.317], [-8.491, -8.269, 23.338], [-4.556, -4.567, 23.355], [-2.591, -2.747, 23.363], [-10.447, -10.13, 23.35], [-6.533, -6.415, 23.381], [-4.556, -0.876, 23.322], [-4.548, -8.25, 23.317], [-8.48, -4.583, 23.409], [-6.523, -10.134, 23.317], [-2.578, -6.416, 23.416], [-6.513, -2.733, 23.376]]}, "structure_relaxed_in_r2scan": {"lattice_angstrom": [[-7.861, 0.0, 0.0], [-3.93, -11.122, 0.0], [-2.342, -3.099, 41.404]], "species": ["Cu", "Cu", "Pt", "Pt", "Pt", "Pt", "Pt", "Cu", "Pt", "Pt", "Pt", "Pt", "Pt", "Ga", "Ga", "Pt", "Pt", "Pt", "Pt", "Pt", "Pt", "Pt", "Pt", "Pt", "As", "Ga", "As", "As", "Ga", "Pt", "Pt", "Pt", "Pt", "As", "Ga", "P", "P", "P", "P", "Ga", "Ga", "Ga", "Ga", "Ga", "Ga", "Ga", "As", "As", "As", "As", "Ga", "P", "Ga", "P", "Ga", "P", "Ga", "P", "As", "Ga", "As", "Ga", "As", "Ga", "As", "Ga", "Ga", "P", "Ga", "P", "Ga", "P", "Ga", "P", "As", "Ga", "As", "Ga", "As", "Ga", "As", "Ga", "Ga", "P", "Ga", "P", "Ga", "P", "Ga", "P", "As", "Ga", "As", "Ga", "As", "Ga", "As", "Ga", "Ga", "P", "Ga", "P", "Ga", "P", "Ga", "P", "As", "As", "As", "As", "Ga", "Ga", "Ga", "Ga", "Ga", "Ga", "Ga", "Ga", "P", "P", "P", "P", "As", "Pt", "As", "As", "As", "Ga", "Pt", "Ga", "Ga", "Ga", "Pt", "Pt", "Pt", "Pt", "Pt", "Pt", "Pt", "Pt", "Pt", "Pt", "P", "Pt", "Ga", "P", "P", "Ga", "Ga", "Ga", "Pt", "Pt", "Pt", "Pt", "Pt", "Pt", "Pt", "Cu", "Pt", "Pt", "Cu", "Cu", "Pt", "Pt", "Pt", "Pt", "Pt", "Pt", "Pt", "Pt", "Pt", "Pt", "Pt", "Pt", "Cu", "Cu", "Cu", "Pt", "Pt", "Pt", "Pt", "Pt", "Pt", "Pt", "Pt", "Pt", "Pt", "Pt", "Pt", "Pt", "Pt", "Pt", "Pt", "Pt", "Pt", "Pt", "Pt", "Pt"], "cartesian_positions_angstrom": [[-6.134, -6.955, -16.015], [-2.189, -3.219, -15.993], [-10.022, -6.998, -16.004], [-6.097, -10.726, -16.05], [-4.103, -8.855, -16.049], [-4.147, -5.176, -15.942], [-8.023, -1.466, -15.892], [-10.05, -10.784, -15.971], [-8.106, -8.91, -15.998], [-4.193, -1.384, -15.867], [-6.093, -3.309, -15.868], [-8.093, -5.102, -15.883], [-6.077, -8.786, -14.188], [-10.064, -8.968, -14.248], [-2.201, -5.054, -14.227], [-2.176, -1.352, -14.002], [-4.06, -3.363, -13.895], [-4.071, -10.631, -13.958], [-6.02, -5.279, -13.804], [-8.276, -7.081, -13.869], [-4.003, -7.042, -13.86], [-8.093, -10.517, -13.706], [-8.021, -3.359, -13.706], [-6.023, -1.401, -13.485], [-8.169, -1.24, -12.209], [-5.929, -3.499, -12.129], [-6.989, -6.452, -11.907], [-4.065, -1.099, -12.001], [-7.092, -8.981, -11.941], [-2.343, -2.775, -11.749], [-4.574, -9.01, -11.742], [-9.221, -5.328, -11.907], [-9.549, -8.558, -11.786], [-3.398, -6.82, -11.565], [-7.837, 0.031, -9.981], [-2.117, -4.024, -9.838], [-9.789, -9.782, -9.856], [-5.868, -9.732, -9.858], [-5.946, -4.048, -9.804], [-3.917, 0.016, -9.748], [-7.919, -5.332, -9.699], [-4.022, -5.397, -9.64], [-9.865, -8.435, -7.903], [-5.936, -8.391, -7.884], [-1.905, -2.807, -7.8], [-5.88, -2.746, -7.819], [-7.846, -1.348, -7.918], [-7.911, -6.96, -7.9], [-3.877, -1.4, -7.806], [-3.966, -6.984, -7.825], [-7.861, -5.534, -5.908], [-9.835, -9.723, -5.897], [-3.938, -5.513, -5.883], [-5.907, -9.719, -5.902], [-7.866, -11.048, -5.873], [-5.902, -4.171, -5.908], [-3.94, -11.064, -5.911], [-1.956, -4.19, -5.882], [-7.861, -6.951, -3.931], [-9.826, -8.391, -3.931], [-3.93, -6.951, -3.931], [-5.896, -8.391, -3.931], [-3.93, -1.39, -3.931], [-5.896, -2.83, -3.931], [-7.861, -1.39, -3.931], [-1.965, -2.83, -3.931], [-7.861, -5.512, -1.965], [-9.826, -9.732, -1.965], [-3.93, -5.512, -1.965], [-5.896, -9.732, -1.965], [-7.861, -11.073, -1.965], [-5.896, -4.171, -1.965], [-3.93, -11.073, -1.965], [-1.965, -4.171, -1.965], [-7.861, -6.951, 0.0], [-9.826, -8.391, 0.0], [-3.93, -6.951, 0.0], [-5.896, -8.391, 0.0], [-3.93, -1.39, 0.0], [-5.896, -2.83, 0.0], [-7.861, -1.39, 0.0], [-1.965, -2.83, 0.0], [-7.861, -5.512, 1.965], [-9.826, -9.732, 1.965], [-3.93, -5.512, 1.965], [-5.896, -9.732, 1.965], [-7.861, -11.073, 1.965], [-5.896, -4.171, 1.965], [-3.93, -11.073, 1.965], [-1.965, -4.171, 1.965], [-7.861, -6.951, 3.931], [-9.826, -8.391, 3.931], [-3.93, -6.951, 3.931], [-5.896, -8.391, 3.931], [-3.93, -1.39, 3.931], [-5.896, -2.83, 3.931], [-7.861, -1.39, 3.931], [-1.965, -2.83, 3.931], [-7.895, -5.514, 5.902], [-9.85, -9.734, 5.909], [-3.963, -5.5, 5.866], [-5.933, -9.727, 5.905], [-7.892, -11.081, 5.89], [-5.931, -4.171, 5.905], [-3.96, -11.057, 5.866], [-1.998, -4.177, 5.905], [-3.965, -6.975, 7.777], [-3.972, -1.434, 7.837], [-7.935, -1.427, 7.778], [-7.937, -6.954, 7.865], [-5.959, -8.365, 7.876], [-5.963, -2.832, 7.888], [-2.009, -2.848, 7.888], [-9.878, -8.404, 7.906], [-3.919, -5.459, 9.634], [-4.017, 0.122, 9.67], [-0.124, 0.133, 9.6], [-7.988, -5.578, 9.865], [-5.969, -4.274, 9.816], [-9.948, -9.75, 9.86], [-5.996, -9.639, 9.867], [-2.01, -4.105, 9.938], [-4.081, -6.843, 11.625], [-6.086, -8.185, 11.72], [-7.761, -1.052, 11.754], [-4.093, -0.733, 11.966], [-8.197, -6.907, 12.006], [-5.802, -4.038, 12.159], [-10.268, -10.155, 12.257], [-2.336, -3.504, 12.314], [-7.748, -9.607, 12.941], [-4.808, -9.947, 13.075], [-10.232, -7.567, 13.16], [-1.941, -1.207, 13.168], [-3.847, -5.206, 13.418], [-7.253, -2.632, 13.584], [-6.596, -6.051, 13.635], [-4.456, -2.479, 13.635], [-6.525, -0.179, 14.643], [-4.74, -7.899, 14.664], [-8.886, -9.044, 15.027], [-1.689, -3.698, 14.843], [-7.254, -7.497, 15.386], [-6.34, -10.245, 15.221], [-2.534, -6.32, 15.424], [-7.369, -4.369, 15.079], [-11.176, -9.361, 15.601], [-4.461, -4.102, 15.591], [-0.813, -1.218, 15.585], [-4.299, -0.872, 15.62], [-8.37, -6.355, 17.079], [-4.5, -2.621, 17.502], [-6.552, -0.956, 17.27], [-10.326, -8.158, 17.33], [-6.445, -4.469, 17.131], [-4.45, -10.133, 17.397], [-2.599, -4.599, 17.283], [-4.511, -6.405, 17.386], [-6.341, -8.254, 17.288], [-2.501, -0.865, 17.419], [-8.499, -2.788, 17.449], [-8.388, -10.111, 17.476], [-4.513, -0.804, 19.471], [-4.478, -8.232, 19.423], [-8.416, -4.584, 19.314], [-6.488, -2.703, 19.402], [-6.449, -10.072, 19.432], [-2.514, -6.388, 19.39], [-0.554, -0.834, 19.456], [-8.398, -8.214, 19.364], [-4.514, -4.561, 19.385], [-10.377, -10.091, 19.4], [-6.455, -6.384, 19.309], [-2.52, -2.714, 19.428], [-4.491, -10.07, 21.416], [-8.432, -6.387, 21.388], [-4.509, -2.718, 21.396], [-6.473, -0.831, 21.426], [-6.471, -8.204, 21.406], [-2.516, -4.568, 21.414], [-2.526, -0.821, 21.425], [-10.386, -8.204, 21.414], [-6.486, -4.593, 21.391], [-8.425, -2.734, 21.39], [-8.447, -10.059, 21.42], [-4.503, -6.37, 21.413], [-0.568, -0.843, 23.374], [-8.448, -8.216, 23.428], [-4.516, -4.552, 23.412], [-2.536, -2.714, 23.395], [-10.406, -10.069, 23.439], [-6.496, -6.38, 23.476], [-4.517, -0.827, 23.367], [-4.517, -8.214, 23.402], [-8.443, -4.563, 23.458], [-6.479, -10.074, 23.401], [-2.543, -6.386, 23.468], [-6.49, -2.717, 23.399]]}}, {"contact_face": "(110)", "contact_strains_percent": [0.7, 0.7], "area_angstrom2": 43.7, "formula": "As14Cu4Ga28P12Pt32", "electron_barrier_eV": 1.04, "hole_barrier_eV": 0.77, "interface_energy_J_per_m2": -0.02, "rough_electron_barriers_at_the_semiconductors_upper_and_lower_faces_from_the_field_in_its_middle_eV": [1.14, 0.94], "k_mesh": [6, 4, 1], "largest_force_eV_per_angstrom": 0.063, "relaxation_settled": true, "thickest_mixed_layer_angstrom": 2.3, "contact_atoms": 36, "contact_atoms_over_3.6_angstrom_from_the_semiconductors": 18, "structure_from_the_learned_potential": {"lattice_angstrom": [[0.0, 5.561, 0.0], [-7.861, 0.0, 0.0], [-3.92, 2.616, 38.689]], "species": ["Pt", "Pt", "Pt", "Pt", "Cu", "Pt", "Pt", "Pt", "Pt", "Pt", "Pt", "Pt", "Ga", "Ga", "As", "As", "P", "P", "Ga", "Ga", "Ga", "Ga", "As", "As", "Ga", "P", "Ga", "P", "As", "Ga", "As", "Ga", "Ga", "P", "Ga", "P", "As", "Ga", "As", "Ga", "Ga", "P", "Ga", "P", "As", "Ga", "As", "Ga", "Ga", "P", "Ga", "P", "As", "As", "Ga", "Ga", "P", "Ga", "Ga", "P", "Ga", "As", "As", "Pt", "Pt", "Pt", "Pt", "Ga", "Ga", "Ga", "Pt", "Pt", "Pt", "Cu", "Pt", "Pt", "Pt", "Pt", "Pt", "Cu", "Pt", "Pt", "Pt", "Pt", "Pt", "Pt", "Pt", "Cu", "Pt", "Pt"], "cartesian_positions_angstrom": [[-7.848, 0.285, -16.33], [-3.925, 0.286, -16.314], [-3.916, 3.081, -16.284], [0.004, 3.08, -16.285], [-1.952, 1.694, -14.998], [-5.887, 4.473, -14.919], [-5.887, 1.686, -14.954], [-1.955, 4.472, -14.944], [-0.013, 0.346, -13.504], [-3.9, 0.345, -13.5], [-3.928, 3.048, -13.438], [0.012, 3.048, -13.439], [-1.957, 1.712, -12.424], [-5.886, 1.78, -12.373], [-3.214, 4.49, -11.714], [-0.698, 4.492, -11.717], [-5.89, 1.36, -9.957], [-1.958, 1.493, -9.897], [-3.889, 5.69, -9.674], [-0.029, 5.689, -9.672], [-5.889, 2.72, -7.94], [-1.96, 2.768, -7.88], [-3.935, 4.162, -7.822], [-7.844, 4.161, -7.821], [-3.936, 0.056, -5.872], [-5.894, 1.403, -5.928], [0.01, 0.056, -5.872], [-1.963, 1.392, -5.919], [-3.93, 4.171, -3.931], [-5.896, 2.732, -3.931], [0.0, 4.171, -3.931], [-1.965, 2.732, -3.931], [-3.93, 0.049, -1.965], [-5.896, 1.39, -1.965], [0.0, 0.049, -1.965], [-1.965, 1.39, -1.965], [-3.93, 4.171, 0.0], [-5.896, 2.732, 0.0], [0.0, 4.171, 0.0], [-1.965, 2.732, 0.0], [-3.93, 0.049, 1.965], [-5.896, 1.39, 1.965], [0.0, 0.049, 1.965], [-1.965, 1.39, 1.965], [-3.93, 4.171, 3.931], [-5.896, 2.732, 3.931], [0.0, 4.171, 3.931], [-1.965, 2.732, 3.931], [-3.958, 0.034, 5.916], [-5.898, 1.396, 5.925], [0.021, 0.039, 5.907], [-1.971, 1.365, 5.841], [-7.829, 4.165, 7.892], [-3.97, 4.154, 7.903], [-1.964, 2.794, 7.712], [-5.908, 2.682, 7.941], [-1.983, 1.342, 9.508], [-3.908, 5.577, 9.894], [-0.038, 5.572, 9.908], [-5.865, 1.389, 10.031], [-1.64, 2.465, 11.472], [-5.622, 3.324, 11.745], [-2.864, 4.571, 11.953], [-7.873, 4.321, 12.053], [-7.203, 1.496, 12.215], [-1.98, 0.879, 13.296], [-4.024, 3.072, 13.633], [-7.687, 5.559, 14.29], [-0.13, 2.804, 14.301], [-4.035, 5.659, 14.357], [-5.859, 1.548, 15.204], [-1.933, 4.322, 15.367], [-5.883, 4.255, 15.36], [-1.996, 1.61, 15.705], [-7.828, 5.696, 16.834], [-3.936, 2.923, 16.812], [-7.826, 2.911, 16.861], [-3.92, 5.694, 16.877], [-1.948, 1.526, 18.298], [-5.879, 4.311, 18.16], [-1.954, 4.308, 18.251], [-5.881, 1.521, 18.209], [-7.839, 2.916, 19.613], [-3.923, 5.704, 19.643], [-7.832, 5.693, 19.626], [-3.936, 2.93, 19.588], [-5.883, 4.304, 20.978], [-1.947, 1.521, 21.028], [-5.88, 1.525, 20.981], [-1.947, 4.307, 20.997]]}, "structure_relaxed_in_r2scan": {"lattice_angstrom": [[0.0, 5.561, 0.0], [-7.861, 0.0, 0.0], [-3.918, 2.601, 38.627]], "species": ["Pt", "Pt", "Pt", "Pt", "Cu", "Pt", "Pt", "Pt", "Pt", "Pt", "Pt", "Pt", "Ga", "Ga", "As", "As", "P", "P", "Ga", "Ga", "Ga", "Ga", "As", "As", "Ga", "P", "Ga", "P", "As", "Ga", "As", "Ga", "Ga", "P", "Ga", "P", "As", "Ga", "As", "Ga", "Ga", "P", "Ga", "P", "As", "Ga", "As", "Ga", "Ga", "P", "Ga", "P", "As", "As", "Ga", "Ga", "P", "Ga", "Ga", "P", "Ga", "As", "As", "Pt", "Pt", "Pt", "Pt", "Ga", "Ga", "Ga", "Pt", "Pt", "Pt", "Cu", "Pt", "Pt", "Pt", "Pt", "Pt", "Cu", "Pt", "Pt", "Pt", "Pt", "Pt", "Pt", "Pt", "Cu", "Pt", "Pt"], "cartesian_positions_angstrom": [[-7.849, 0.311, -16.318], [-3.922, 0.315, -16.288], [-3.921, 3.094, -16.267], [0.015, 3.091, -16.261], [-1.954, 1.704, -15.038], [-5.888, 4.481, -14.925], [-5.889, 1.692, -14.934], [-1.946, 4.492, -14.975], [-0.012, 0.344, -13.497], [-3.908, 0.341, -13.499], [-3.918, 3.047, -13.466], [0.01, 3.048, -13.456], [-1.958, 1.702, -12.458], [-5.884, 1.76, -12.377], [-3.227, 4.475, -11.722], [-0.698, 4.478, -11.724], [-5.889, 1.366, -9.944], [-1.961, 1.495, -9.899], [-3.891, 5.684, -9.68], [-0.029, 5.687, -9.682], [-5.891, 2.715, -7.937], [-1.961, 2.757, -7.884], [-3.937, 4.159, -7.823], [-7.846, 4.159, -7.826], [-3.936, 0.057, -5.879], [-5.894, 1.403, -5.921], [0.01, 0.056, -5.88], [-1.963, 1.392, -5.914], [-3.93, 4.171, -3.931], [-5.896, 2.732, -3.931], [0.0, 4.171, -3.931], [-1.965, 2.732, -3.931], [-3.93, 0.049, -1.965], [-5.896, 1.39, -1.965], [0.0, 0.049, -1.965], [-1.965, 1.39, -1.965], [-3.93, 4.171, 0.0], [-5.896, 2.732, 0.0], [0.0, 4.171, 0.0], [-1.965, 2.732, 0.0], [-3.93, 0.049, 1.965], [-5.896, 1.39, 1.965], [0.0, 0.049, 1.965], [-1.965, 1.39, 1.965], [-3.93, 4.171, 3.931], [-5.896, 2.732, 3.931], [0.0, 4.171, 3.931], [-1.965, 2.732, 3.931], [-3.965, 0.029, 5.921], [-5.905, 1.388, 5.926], [0.014, 0.031, 5.921], [-1.977, 1.351, 5.835], [-7.854, 4.127, 7.893], [-3.977, 4.147, 7.9], [-1.992, 2.758, 7.714], [-5.917, 2.668, 7.957], [-2.018, 1.315, 9.522], [-3.945, 5.529, 9.933], [-0.045, 5.565, 9.887], [-5.909, 1.353, 10.034], [-1.602, 2.463, 11.457], [-5.659, 3.449, 11.698], [-2.821, 4.587, 11.981], [-7.919, 4.368, 12.079], [-7.169, 1.56, 12.19], [-1.925, 0.898, 13.311], [-4.081, 3.17, 13.623], [-7.626, 5.6, 14.296], [-0.094, 2.828, 14.331], [-4.006, 5.698, 14.369], [-5.828, 1.578, 15.235], [-1.933, 4.316, 15.36], [-5.884, 4.278, 15.437], [-1.983, 1.642, 15.702], [-7.835, 5.721, 16.821], [-3.914, 2.945, 16.821], [-7.826, 2.923, 16.861], [-3.895, 5.713, 16.871], [-1.94, 1.536, 18.272], [-5.886, 4.33, 18.214], [-1.937, 4.326, 18.214], [-5.869, 1.543, 18.187], [-7.855, 2.928, 19.592], [-3.906, 5.715, 19.617], [-7.849, 5.704, 19.602], [-3.915, 2.935, 19.558], [-5.88, 4.312, 20.934], [-1.941, 1.528, 20.987], [-5.886, 1.528, 20.914], [-1.951, 4.307, 20.978]]}}, {"contact_face": "(100)", "contact_strains_percent": [6.8, 0.7], "area_angstrom2": 65.6, "formula": "As21Cu6Ga45P24Pt50", "electron_barrier_eV": 0.78, "hole_barrier_eV": 1.02, "interface_energy_J_per_m2": -0.15, "k_mesh": [6, 2, 1], "largest_force_eV_per_angstrom": 0.097, "relaxation_settled": true, "thickest_mixed_layer_angstrom": 0.0, "contact_atoms": 56, "contact_atoms_over_3.6_angstrom_from_the_semiconductors": 32, "structure_from_the_learned_potential": {"lattice_angstrom": [[0.0, 5.561, 0.0], [-11.791, 0.0, 0.0], [-0.021, -0.002, 42.441]], "species": ["Pt", "Cu", "Pt", "Pt", "Pt", "Pt", "Pt", "Cu", "Pt", "Pt", "Pt", "Pt", "Pt", "Pt", "Pt", "Pt", "P", "Ga", "Ga", "Ga", "P", "P", "Ga", "As", "As", "As", "Ga", "Ga", "P", "Ga", "Ga", "P", "P", "Ga", "Ga", "Ga", "Ga", "As", "As", "As", "Ga", "P", "Ga", "P", "Ga", "P", "As", "Ga", "As", "Ga", "As", "Ga", "Ga", "P", "Ga", "P", "Ga", "P", "As", "Ga", "As", "Ga", "As", "Ga", "Ga", "P", "Ga", "P", "Ga", "P", "As", "Ga", "As", "Ga", "As", "Ga", "Ga", "P", "Ga", "P", "Ga", "P", "As", "As", "As", "Ga", "Ga", "Ga", "Ga", "P", "P", "Ga", "Ga", "P", "Ga", "Ga", "As", "As", "As", "Ga", "P", "P", "Ga", "Ga", "Ga", "P", "Pt", "Pt", "Pt", "Pt", "Pt", "Pt", "Pt", "Pt", "Cu", "Pt", "Pt", "Pt", "Pt", "Pt", "Cu", "Pt", "Pt", "Pt", "Pt", "Pt", "Pt", "Pt", "Pt", "Pt", "Cu", "Cu", "Pt", "Pt", "Pt", "Pt", "Pt", "Pt", "Pt", "Pt", "Pt", "Pt", "Pt", "Pt", "Pt", "Pt"], "cartesian_positions_angstrom": [[-5.886, 4.734, -17.736], [-5.884, 1.936, -17.754], [-8.89, 1.93, -17.527], [-2.882, 1.929, -17.523], [-2.896, 4.721, -17.5], [-8.875, 4.721, -17.502], [0.011, 4.732, -17.322], [-11.779, 1.925, -17.198], [-7.253, 3.308, -15.751], [-4.519, 3.312, -15.748], [-7.246, 0.57, -15.698], [-4.527, 0.57, -15.698], [-1.652, 3.308, -15.433], [-10.118, 3.307, -15.433], [-1.681, 0.512, -15.382], [-10.092, 0.512, -15.382], [-5.885, 1.966, -14.395], [-11.781, 4.705, -14.136], [-8.43, 4.719, -14.096], [-3.342, 4.723, -14.093], [-1.107, 1.919, -13.694], [-10.659, 1.919, -13.694], [-5.884, 2.669, -12.029], [-3.866, 4.095, -11.832], [-7.899, 4.096, -11.833], [-11.778, 4.316, -11.695], [-1.85, 2.757, -11.593], [-9.915, 2.757, -11.593], [-5.888, 1.383, -9.966], [-3.928, 5.6, -9.875], [-7.847, 5.6, -9.876], [-1.969, 1.373, -9.729], [-9.806, 1.373, -9.729], [0.008, 5.671, -9.708], [-5.889, 2.71, -7.929], [-1.983, 2.749, -7.802], [-9.795, 2.749, -7.802], [-7.832, 4.173, -7.893], [-3.947, 4.174, -7.893], [-11.784, 4.148, -7.827], [-7.839, 0.039, -5.901], [-9.812, 1.376, -5.879], [-3.947, 0.04, -5.901], [-5.893, 1.399, -5.93], [0.003, 0.05, -5.881], [-1.974, 1.376, -5.879], [-7.861, 4.171, -3.931], [-9.826, 2.732, -3.931], [-3.93, 4.171, -3.931], [-5.896, 2.732, -3.931], [0.0, 4.171, -3.931], [-1.965, 2.732, -3.931], [-7.861, 0.049, -1.965], [-9.826, 1.39, -1.965], [-3.93, 0.049, -1.965], [-5.896, 1.39, -1.965], [0.0, 0.049, -1.965], [-1.965, 1.39, -1.965], [-7.861, 4.171, 0.0], [-9.826, 2.732, 0.0], [-3.93, 4.171, 0.0], [-5.896, 2.732, 0.0], [0.0, 4.171, 0.0], [-1.965, 2.732, 0.0], [-7.861, 0.049, 1.965], [-9.826, 1.39, 1.965], [-3.93, 0.049, 1.965], [-5.896, 1.39, 1.965], [0.0, 0.049, 1.965], [-1.965, 1.39, 1.965], [-7.861, 4.171, 3.931], [-9.826, 2.732, 3.931], [-3.93, 4.171, 3.931], [-5.896, 2.732, 3.931], [0.0, 4.171, 3.931], [-1.965, 2.732, 3.931], [-7.845, 0.037, 5.902], [-9.819, 1.374, 5.876], [-3.954, 0.037, 5.902], [-5.9, 1.396, 5.927], [-0.004, 0.047, 5.883], [-1.981, 1.374, 5.877], [-11.796, 4.144, 7.829], [-7.843, 4.169, 7.893], [-3.958, 4.17, 7.894], [-9.807, 2.744, 7.8], [-1.994, 2.744, 7.802], [-5.9, 2.705, 7.928], [-0.01, 5.665, 9.711], [-9.824, 1.366, 9.725], [-1.986, 1.368, 9.728], [-7.864, 5.593, 9.875], [-3.946, 5.594, 9.877], [-5.905, 1.377, 9.963], [-9.935, 2.746, 11.591], [-1.87, 2.748, 11.593], [-11.797, 4.306, 11.696], [-3.888, 4.083, 11.829], [-7.919, 4.085, 11.83], [-5.905, 2.657, 12.03], [-1.126, 1.915, 13.694], [-10.678, 1.914, 13.693], [-3.365, 4.718, 14.089], [-8.445, 4.716, 14.092], [-11.798, 4.703, 14.137], [-5.904, 1.961, 14.395], [-1.704, 0.508, 15.379], [-10.105, 0.507, 15.379], [-1.673, 3.305, 15.428], [-10.134, 3.303, 15.429], [-4.546, 0.566, 15.694], [-7.263, 0.565, 15.697], [-7.269, 3.305, 15.748], [-4.537, 3.307, 15.746], [-0.008, 1.925, 17.191], [-11.802, 4.732, 17.316], [-2.916, 4.718, 17.5], [-8.896, 4.718, 17.501], [-2.901, 1.926, 17.522], [-8.91, 1.927, 17.524], [-5.903, 1.932, 17.754], [-5.904, 4.73, 17.733], [-7.489, 0.542, 19.455], [-1.399, 0.548, 19.295], [-7.487, 3.329, 19.451], [-1.399, 3.324, 19.29], [-10.416, 0.548, 19.295], [-4.323, 0.541, 19.458], [-10.417, 3.324, 19.291], [-4.324, 3.328, 19.453], [-8.993, 4.716, 21.217], [-2.822, 4.715, 21.221], [-9.014, 1.937, 21.218], [-2.8, 1.936, 21.221], [-5.906, 1.937, 21.219], [-11.804, 1.94, 21.219], [-5.907, 4.714, 21.22], [-11.805, 4.717, 21.22], [-4.326, 3.33, 22.986], [-10.414, 3.325, 23.143], [-4.326, 0.543, 22.983], [-10.414, 0.548, 23.14], [-7.488, 3.33, 22.985], [-1.399, 3.324, 23.148], [-7.489, 0.543, 22.982], [-1.399, 0.549, 23.144]]}, "structure_relaxed_in_r2scan": {"lattice_angstrom": [[0.0, 5.561, 0.0], [-11.791, 0.0, 0.0], [-0.022, -0.009, 42.292]], "species": ["Pt", "Cu", "Pt", "Pt", "Pt", "Pt", "Pt", "Cu", "Pt", "Pt", "Pt", "Pt", "Pt", "Pt", "Pt", "Pt", "P", "Ga", "Ga", "Ga", "P", "P", "Ga", "As", "As", "As", "Ga", "Ga", "P", "Ga", "Ga", "P", "P", "Ga", "Ga", "Ga", "Ga", "As", "As", "As", "Ga", "P", "Ga", "P", "Ga", "P", "As", "Ga", "As", "Ga", "As", "Ga", "Ga", "P", "Ga", "P", "Ga", "P", "As", "Ga", "As", "Ga", "As", "Ga", "Ga", "P", "Ga", "P", "Ga", "P", "As", "Ga", "As", "Ga", "As", "Ga", "Ga", "P", "Ga", "P", "Ga", "P", "As", "As", "As", "Ga", "Ga", "Ga", "Ga", "P", "P", "Ga", "Ga", "P", "Ga", "Ga", "As", "As", "As", "Ga", "P", "P", "Ga", "Ga", "Ga", "P", "Pt", "Pt", "Pt", "Pt", "Pt", "Pt", "Pt", "Pt", "Cu", "Pt", "Pt", "Pt", "Pt", "Pt", "Cu", "Pt", "Pt", "Pt", "Pt", "Pt", "Pt", "Pt", "Pt", "Pt", "Cu", "Cu", "Pt", "Pt", "Pt", "Pt", "Pt", "Pt", "Pt", "Pt", "Pt", "Pt", "Pt", "Pt", "Pt", "Pt"], "cartesian_positions_angstrom": [[-5.887, 4.746, -17.705], [-5.888, 1.942, -17.765], [-8.89, 1.942, -17.488], [-2.883, 1.942, -17.488], [-2.878, 4.733, -17.473], [-8.894, 4.734, -17.473], [0.01, 4.739, -17.252], [-11.782, 1.937, -17.236], [-7.246, 3.325, -15.757], [-4.528, 3.325, -15.758], [-7.243, 0.584, -15.705], [-4.53, 0.584, -15.707], [-1.699, 3.323, -15.388], [-10.075, 3.323, -15.388], [-1.708, 0.513, -15.349], [-10.066, 0.513, -15.349], [-5.886, 1.975, -14.444], [-11.782, 4.71, -14.179], [-8.387, 4.727, -14.091], [-3.387, 4.727, -14.091], [-1.118, 1.924, -13.706], [-10.656, 1.924, -13.706], [-5.888, 2.66, -12.041], [-3.877, 4.082, -11.825], [-7.898, 4.081, -11.824], [-11.783, 4.326, -11.712], [-1.846, 2.752, -11.599], [-9.929, 2.752, -11.599], [-5.889, 1.379, -9.968], [-3.931, 5.596, -9.888], [-7.848, 5.596, -9.887], [-1.97, 1.37, -9.726], [-9.81, 1.37, -9.725], [0.006, 5.661, -9.727], [-5.892, 2.704, -7.94], [-1.988, 2.742, -7.807], [-9.795, 2.742, -7.807], [-7.834, 4.175, -7.893], [-3.949, 4.175, -7.893], [-11.787, 4.144, -7.831], [-7.838, 0.04, -5.908], [-9.811, 1.377, -5.873], [-3.948, 0.04, -5.908], [-5.893, 1.402, -5.924], [0.002, 0.048, -5.891], [-1.976, 1.378, -5.873], [-7.861, 4.171, -3.931], [-9.826, 2.732, -3.931], [-3.93, 4.171, -3.931], [-5.896, 2.732, -3.931], [0.0, 4.171, -3.931], [-1.965, 2.732, -3.931], [-7.861, 0.049, -1.965], [-9.826, 1.39, -1.965], [-3.93, 0.049, -1.965], [-5.896, 1.39, -1.965], [0.0, 0.049, -1.965], [-1.965, 1.39, -1.965], [-7.861, 4.171, 0.0], [-9.826, 2.732, 0.0], [-3.93, 4.171, 0.0], [-5.896, 2.732, 0.0], [0.0, 4.171, 0.0], [-1.965, 2.732, 0.0], [-7.861, 0.049, 1.965], [-9.826, 1.39, 1.965], [-3.93, 0.049, 1.965], [-5.896, 1.39, 1.965], [0.0, 0.049, 1.965], [-1.965, 1.39, 1.965], [-7.861, 4.171, 3.931], [-9.826, 2.732, 3.931], [-3.93, 4.171, 3.931], [-5.896, 2.732, 3.931], [0.0, 4.171, 3.931], [-1.965, 2.732, 3.931], [-7.843, 0.036, 5.913], [-9.815, 1.377, 5.877], [-3.952, 0.036, 5.913], [-5.898, 1.4, 5.927], [-0.002, 0.045, 5.896], [-1.98, 1.377, 5.877], [-11.795, 4.142, 7.84], [-7.843, 4.172, 7.903], [-3.956, 4.173, 7.903], [-9.804, 2.737, 7.816], [-1.995, 2.737, 7.816], [-5.899, 2.699, 7.949], [-0.006, 5.655, 9.741], [-9.822, 1.367, 9.74], [-1.982, 1.367, 9.74], [-7.86, 5.59, 9.902], [-3.944, 5.59, 9.902], [-5.902, 1.377, 9.982], [-9.945, 2.744, 11.62], [-1.863, 2.745, 11.62], [-11.799, 4.321, 11.731], [-3.893, 4.077, 11.847], [-7.916, 4.078, 11.847], [-5.905, 2.654, 12.064], [-1.137, 1.919, 13.732], [-10.674, 1.919, 13.732], [-3.408, 4.722, 14.118], [-8.404, 4.722, 14.119], [-11.802, 4.703, 14.202], [-5.907, 1.97, 14.476], [-1.724, 0.507, 15.378], [-10.088, 0.507, 15.378], [-1.718, 3.317, 15.415], [-10.094, 3.317, 15.416], [-4.549, 0.578, 15.737], [-7.264, 0.578, 15.739], [-7.267, 3.319, 15.79], [-4.546, 3.32, 15.788], [-0.012, 1.93, 17.268], [-11.803, 4.731, 17.289], [-2.896, 4.726, 17.507], [-8.919, 4.726, 17.508], [-2.901, 1.935, 17.522], [-8.913, 1.936, 17.523], [-5.907, 1.934, 17.801], [-5.906, 4.739, 17.742], [-7.498, 0.546, 19.424], [-1.391, 0.564, 19.277], [-7.494, 3.337, 19.416], [-1.389, 3.322, 19.268], [-10.425, 0.564, 19.276], [-4.316, 0.546, 19.425], [-10.428, 3.322, 19.268], [-4.32, 3.337, 19.416], [-9.013, 4.719, 21.17], [-2.804, 4.719, 21.172], [-8.997, 1.948, 21.167], [-2.818, 1.948, 21.169], [-5.907, 1.94, 21.166], [-11.804, 1.944, 21.168], [-5.908, 4.719, 21.166], [-11.804, 4.722, 21.168], [-4.323, 3.336, 22.917], [-10.428, 3.32, 23.066], [-4.32, 0.546, 22.909], [-10.425, 0.563, 23.058], [-7.494, 3.336, 22.916], [-1.387, 3.32, 23.068], [-7.497, 0.546, 22.907], [-1.39, 0.564, 23.058]]}}], "notes_on_the_results": {"notes": ["in 2 of its 3 cells the two crystals have mixed, so the interface isn't abrupt: the barrier there is that of the mixed layer found, and not of the contact's own crystal and face, and the interface energy includes the heat of that reaction, as far as this thin cell and short search let it go", "the search could add or remove atoms at the chemical potentials given, as if from a reservoir, and the interface energy includes what that gained; had the two crystals been their only source, with pure elements left over or the alloy's proportions shifted, the same cells would give −0.03 J/m², or less if those elements reacted in turn"]}, "run_times": ["structure search with the learned potential PET-MAD, 3 runs (90 to 198 atoms): 589 to 1,153 s each on 16 vCPUs (AMD EPYC).", "r²SCAN relaxation in our DFT code (198 atoms): 553 s on 60 vCPUs (AMD EPYC).", "r²SCAN single point in our DFT code (198 atoms): 399 s on 60 vCPUs (AMD EPYC).", "r²SCAN relaxation in our DFT code, 2 runs (90 to 146 atoms): 75 to 376 s each on 16 vCPUs (AMD EPYC, Intel Xeon).", "r²SCAN single point in our DFT code, 2 runs (90 to 146 atoms): 247 to 293 s each on 16 vCPUs (AMD EPYC)."]}